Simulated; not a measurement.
{"material": "Ag(001) on PtCoO₂(01−12) (delafossite structure)", "family": "metal films on metallic oxides", "design": {"metal": "Ag(001)", "substrate": "PtCoO2(01-12)"}, "interface": "Ag(001) on PtCoO₂(01−12) (delafossite structure)", "metal_structure": "fcc", "model": "A clean film on a clean face, at 0 K. It is strained to a common cell with at least six of its atoms to a layer, and never to a smaller one or a multiple of that, even where the two lattices match, so it usually meets the face at many different sites. The work of adhesion is the work to part them, or twice the metal's surface energy if that is less. The contact angle follows from it by the Young–Dupré equation.", "method": "r²SCAN+rVV10 with PAW at 450 eV, in the DFT code. The learned potential PET-MAD searched for the face's reconstruction and the film's placing, and DFT relaxed the lowest that it found, with the ceramic's lower half held and the film's outer layers rigid. There is no dipole correction. Each material's crystal and surface energy, and an insulator's band edges, were calculated once beforehand, and aren't among this design's timed runs.", "check_against_measurements": {"summary": "No measurement of wetting was found for these crystals, so the values are unchecked. On insulating oxides and halides, the same method's changes were 0.73 J/m² off, against 0.84 for predicting none.", "properties": {}}, "known_limit": "There is no Hubbard U, and no spin unless the metal is a magnet, so the oxide's metal ions at the cut face may be poorly described.", "work_of_adhesion_J_per_m2": 1.64, "work_to_part_J_per_m2": 1.64, "work_to_part_before_sides_relax_J_per_m2": 1.77, "work_to_part_by_PET_MAD_J_per_m2": 1.24, "contact_angle_degrees": 74, "metal_surface_energy_J_per_m2": 1.29, "ceramic_surface_energy_mean_of_both_faces_J_per_m2": 1.89, "first_layer_above_highest_ceramic_atom_angstrom": 1.95, "first_layer_to_nearest_ceramic_atom": {"Ag–O": {"least_angstrom": 2.22, "mean_angstrom": 2.71}, "Ag–Co": {"least_angstrom": 2.67, "mean_angstrom": 3.12}, "Ag–Pt": {"least_angstrom": 2.69, "mean_angstrom": 3.17}}, "in_the_top_angstrom_of_a_cell_of_the_bare_face": "1 O, 1 Co and 1 Pt", "area_angstrom2": 86.3, "film_principal_strains": [0.0652, -0.0244], "angle_as_laid_between_film_shortest_in_plane_bond_and_face_shortest_repeat_degrees": 39.3, "k_mesh": [4, 2, 1], "crystals": ["PtCoO₂ is indexed in R-3m, with a = 2.811 Å, c = 17.763 Å, as DFT relaxed it. It started from the Materials Project's entry mp-19210, which PET-MAD relaxed first."], "structure_relaxed_by_PET_MAD": {"cell_angstrom": [[2.811, 6.14, 0.0], [-11.245, 6.14, 0.0], [0.0, 0.0, 27.188]], "elements": ["O", "O", "O", "O", "O", "Co", "Co", "Co", "Co", "Co", "Pt", "Pt", "Pt", "Pt", "Pt", "O", "O", "O", "O", "O", "O", "O", "O", "O", "O", "Co", "Co", "Co", "Co", "Co", "Pt", "Pt", "Pt", "Pt", "Pt", "O", "O", "O", "O", "O", "O", "O", "O", "O", "O", "Co", "Co", "Co", "Co", "Co", "Pt", "Pt", "Pt", "Pt", "Pt", "O", "O", "O", "O", "O", "O", "O", "O", "O", "O", "Co", "Co", "Co", "Co", "Co", "Pt", "Pt", "Pt", "Pt", "Pt", "O", "O", "O", "O", "O", "Ag", "Ag", "Ag", "Ag", "Ag", "Ag", "Ag", "Ag", "Ag", "Ag", "Ag", "Ag", "Ag", "Ag", "Ag", "Ag", "Ag", "Ag", "Ag", "Ag", "Ag", "Ag", "Ag", "Ag", "Ag", "Ag", "Ag", "Ag", "Ag", "Ag", "Ag", "Ag", "Ag", "Ag", "Ag", "Ag", "Ag", "Ag", "Ag", "Ag"], "positions_angstrom": [[-8.435, 9.327, 5.5], [-5.624, 9.327, 5.5], [-5.624, 3.188, 5.5], [-0.001, 3.188, 5.5], [-2.812, 3.188, 5.5], [-7.029, 10.397, 6.016], [-7.029, 4.258, 6.016], [-4.218, 4.258, 6.016], [1.405, 4.258, 6.016], [-1.407, 4.258, 6.016], [-8.435, 7.451, 6.072], [-5.624, 7.451, 6.072], [-2.812, 7.451, 6.072], [-0.001, 1.312, 6.072], [-0.001, 7.451, 6.072], [-8.435, 11.619, 6.495], [-8.435, 5.479, 6.495], [-5.623, 5.479, 6.495], [-0.001, 5.479, 6.495], [-2.812, 5.479, 6.495], [-7.028, 9.992, 7.828], [-7.028, 3.852, 7.828], [-4.217, 3.852, 7.828], [1.406, 3.852, 7.828], [-1.406, 3.852, 7.828], [-8.434, 11.143, 8.325], [-8.434, 5.004, 8.325], [-5.623, 5.004, 8.325], [0.0, 5.004, 8.325], [-2.811, 5.004, 8.325], [-7.028, 8.072, 8.358], [-4.217, 8.072, 8.358], [-1.405, 8.072, 8.358], [-9.839, 8.072, 8.358], [-1.405, 1.933, 8.358], [-7.028, 6.148, 8.867], [-4.217, 6.148, 8.867], [-1.406, 6.148, 8.867], [-9.84, 6.148, 8.867], [1.406, 6.148, 8.867], [-8.431, 10.637, 10.159], [-5.62, 10.642, 10.161], [-5.622, 4.508, 10.159], [0.004, 4.5, 10.156], [-2.809, 4.504, 10.155], [-9.84, 5.635, 10.702], [-7.028, 5.64, 10.702], [-4.213, 5.645, 10.696], [1.409, 5.634, 10.695], [-1.404, 5.643, 10.694], [-8.436, 8.702, 10.68], [-5.619, 8.708, 10.674], [-2.813, 8.71, 10.661], [0.009, 2.564, 10.666], [-2.808, 2.565, 10.648], [-8.436, 6.778, 11.233], [-5.619, 6.784, 11.215], [-2.808, 6.788, 11.201], [0.002, 0.639, 11.216], [0.004, 6.781, 11.205], [-7.038, 11.267, 12.541], [-7.018, 5.14, 12.545], [-4.202, 5.146, 12.532], [1.408, 5.134, 12.536], [-1.397, 5.147, 12.531], [-8.437, 6.288, 13.072], [-5.614, 6.312, 13.054], [-2.795, 6.313, 13.064], [-0.011, 0.173, 13.059], [0.013, 6.322, 13.046], [-7.028, 9.318, 13.029], [-4.201, 9.346, 13.059], [-4.194, 3.197, 12.982], [1.397, 3.193, 13.066], [-1.413, 3.198, 12.972], [-7.032, 7.398, 13.595], [-4.205, 7.414, 13.545], [-1.389, 7.432, 13.549], [-9.846, 7.404, 13.594], [-1.408, 1.296, 13.566], [-7.185, 17.104, 15.431], [-9.307, 15.184, 15.622], [-11.694, 13.327, 15.661], [-11.086, 17.439, 15.46], [-13.522, 15.948, 15.496], [-12.773, 20.12, 15.737], [-15.054, 18.349, 15.608], [-17.138, 16.453, 15.38], [-16.718, 20.954, 15.548], [-7.656, 12.667, 15.658], [-7.972, 10.633, 17.563], [-7.394, 14.906, 17.62], [-9.686, 13.045, 17.582], [-9.127, 17.337, 17.572], [-11.403, 15.494, 17.566], [-13.617, 13.658, 17.63], [-13.037, 17.953, 17.574], [-15.334, 16.156, 17.615], [-14.776, 20.471, 17.609], [-16.971, 18.606, 17.622], [-7.15, 17.053, 19.65], [-9.399, 15.211, 19.65], [-11.648, 13.369, 19.65], [-11.086, 17.667, 19.65], [-13.335, 15.825, 19.65], [-12.773, 20.123, 19.65], [-15.022, 18.281, 19.65], [-17.271, 16.439, 19.65], [-16.709, 20.737, 19.65], [-7.712, 12.755, 19.65], [-7.994, 10.606, 21.688], [-7.431, 14.904, 21.688], [-9.68, 13.062, 21.688], [-9.118, 17.36, 21.688], [-11.367, 15.518, 21.688], [-13.616, 13.676, 21.688], [-13.054, 17.974, 21.688], [-15.303, 16.132, 21.688], [-14.741, 20.43, 21.688], [-16.99, 18.588, 21.688]]}, "structure_relaxed_by_DFT": {"cell_angstrom": [[2.811, 6.14, 0.0], [-11.245, 6.14, 0.0], [0.0, 0.0, 27.188]], "elements": ["O", "O", "O", "O", "O", "Co", "Co", "Co", "Co", "Co", "Pt", "Pt", "Pt", "Pt", "Pt", "O", "O", "O", "O", "O", "O", "O", "O", "O", "O", "Co", "Co", "Co", "Co", "Co", "Pt", "Pt", "Pt", "Pt", "Pt", "O", "O", "O", "O", "O", "O", "O", "O", "O", "O", "Co", "Co", "Co", "Co", "Co", "Pt", "Pt", "Pt", "Pt", "Pt", "O", "O", "O", "O", "O", "O", "O", "O", "O", "O", "Co", "Co", "Co", "Co", "Co", "Pt", "Pt", "Pt", "Pt", "Pt", "O", "O", "O", "O", "O", "Ag", "Ag", "Ag", "Ag", "Ag", "Ag", "Ag", "Ag", "Ag", "Ag", "Ag", "Ag", "Ag", "Ag", "Ag", "Ag", "Ag", "Ag", "Ag", "Ag", "Ag", "Ag", "Ag", "Ag", "Ag", "Ag", "Ag", "Ag", "Ag", "Ag", "Ag", "Ag", "Ag", "Ag", "Ag", "Ag", "Ag", "Ag", "Ag", "Ag"], "positions_angstrom": [[-8.435, 9.327, 5.5], [-5.624, 9.327, 5.5], [-5.624, 3.188, 5.5], [-0.001, 3.188, 5.5], [-2.812, 3.188, 5.5], [-7.029, 10.397, 6.016], [-7.029, 4.258, 6.016], [-4.218, 4.258, 6.016], [1.405, 4.258, 6.016], [-1.407, 4.258, 6.016], [-8.435, 7.451, 6.072], [-5.624, 7.451, 6.072], [-2.812, 7.451, 6.072], [-0.001, 1.312, 6.072], [-0.001, 7.451, 6.072], [-8.435, 11.619, 6.495], [-8.435, 5.479, 6.495], [-5.623, 5.479, 6.495], [-0.001, 5.479, 6.495], [-2.812, 5.479, 6.495], [-7.028, 9.992, 7.828], [-7.028, 3.852, 7.828], [-4.217, 3.852, 7.828], [1.406, 3.852, 7.828], [-1.406, 3.852, 7.828], [-8.434, 11.143, 8.325], [-8.434, 5.004, 8.325], [-5.623, 5.004, 8.325], [0.0, 5.004, 8.325], [-2.811, 5.004, 8.325], [-7.028, 8.072, 8.358], [-4.217, 8.072, 8.358], [-1.405, 8.072, 8.358], [-9.839, 8.072, 8.358], [-1.405, 1.933, 8.358], [-7.028, 6.148, 8.867], [-4.217, 6.148, 8.867], [-1.406, 6.148, 8.867], [-9.84, 6.148, 8.867], [1.406, 6.148, 8.867], [-8.433, 10.634, 10.165], [-5.623, 10.64, 10.168], [-5.626, 4.504, 10.165], [0.003, 4.496, 10.162], [-2.811, 4.5, 10.159], [-9.841, 5.642, 10.704], [-7.031, 5.647, 10.703], [-4.215, 5.649, 10.695], [1.408, 5.639, 10.695], [-1.404, 5.647, 10.693], [-8.438, 8.708, 10.698], [-5.624, 8.715, 10.693], [-2.817, 8.716, 10.682], [0.011, 2.57, 10.685], [-2.809, 2.571, 10.669], [-8.439, 6.79, 11.23], [-5.623, 6.794, 11.207], [-2.808, 6.797, 11.194], [0.001, 0.649, 11.208], [0.003, 6.791, 11.196], [-7.042, 11.284, 12.526], [-7.027, 5.158, 12.528], [-4.205, 5.163, 12.509], [1.402, 5.147, 12.516], [-1.402, 5.164, 12.51], [-8.441, 6.301, 13.076], [-5.618, 6.323, 13.042], [-2.799, 6.329, 13.048], [-0.018, 0.184, 13.051], [0.007, 6.331, 13.036], [-7.037, 9.333, 13.005], [-4.206, 9.357, 13.015], [-4.193, 3.216, 12.969], [1.393, 3.207, 13.046], [-1.417, 3.212, 12.96], [-7.03, 7.416, 13.573], [-4.211, 7.431, 13.515], [-1.389, 7.448, 13.53], [-9.854, 7.42, 13.581], [-1.414, 1.308, 13.534], [-7.186, 17.117, 15.411], [-9.301, 15.191, 15.591], [-11.722, 13.32, 15.629], [-11.085, 17.437, 15.439], [-13.524, 15.942, 15.47], [-12.764, 20.086, 15.695], [-15.067, 18.34, 15.579], [-17.127, 16.445, 15.342], [-16.734, 20.956, 15.493], [-7.641, 12.65, 15.624], [-7.974, 10.622, 17.492], [-7.4, 14.896, 17.546], [-9.684, 13.043, 17.502], [-9.126, 17.338, 17.509], [-11.405, 15.486, 17.494], [-13.625, 13.661, 17.572], [-13.041, 17.942, 17.51], [-15.342, 16.15, 17.536], [-14.786, 20.472, 17.522], [-16.97, 18.605, 17.547], [-7.154, 17.053, 19.516], [-9.403, 15.211, 19.516], [-11.652, 13.369, 19.516], [-11.09, 17.667, 19.516], [-13.339, 15.825, 19.516], [-12.777, 20.123, 19.516], [-15.026, 18.281, 19.516], [-17.275, 16.439, 19.516], [-16.713, 20.737, 19.516], [-7.716, 12.756, 19.516], [-7.998, 10.607, 21.553], [-7.435, 14.904, 21.553], [-9.684, 13.062, 21.553], [-9.122, 17.36, 21.553], [-11.371, 15.518, 21.553], [-13.62, 13.676, 21.553], [-13.058, 17.974, 21.553], [-15.307, 16.132, 21.553], [-14.745, 20.43, 21.553], [-16.994, 18.588, 21.553]]}, "run_times": ["search of a film's placings with PET-MAD (120 atoms): 33 s on 16 vCPUs (AMD EPYC).", "r²SCAN+rVV10 relaxation of a slab, 5 runs (40 to 120 atoms): 36 to 286 s each on 16 vCPUs (AMD EPYC, Intel Xeon)."]}